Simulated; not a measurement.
{"title": "SiH₂Cl₂(g) → SiHCl₂* + H*, at the two atoms of one dimer (bare Si and bare Si) on Si(001)-2×1, strained by −3.0% in its plane", "sort": "dissociative adsorption", "process": "epitaxy on Si from the vapour, or its doping, pretreatment or contamination", "equation": "SiH₂Cl₂(g) → SiHCl₂* + H*", "surface": "Si(001)-2×1, strained by −3.0% in its plane: rows of dimers, eight to a cell. It is clean. The site is the two atoms of one dimer (Si and Si), which are bare. In the equation, * marks a group on the surface.", "molecules": ["dichlorosilane"], "series": [{"series": "dissociative adsorption, as the strain changes (reaction: SiH₂Cl₂(g) → SiHCl₂* + H*; crystal: Si; face: (001)-2×1; cover of the other sites: none; at the two atoms of one dimer (bare Si and bare Si))", "what_changes": "the strain", "here": "strained by −3.0% in its plane"}, {"series": "dissociative adsorption, as the reaction changes (crystal: Si; face: (001)-2×1; cover of the other sites: none; strain: strained by −3.0% in its plane; at the two atoms of one dimer (bare Si and bare Si))", "what_changes": "the reaction", "here": "SiH₂Cl₂(g) → SiHCl₂* + H*"}, {"series": "dissociative adsorption, as the crystal changes (reaction: SiH₂Cl₂(g) → SiHCl₂* + H*; face: (001)-2×1; cover of the other sites: none; site: the two atoms of one dimer; strain: strained by −3.0% in its plane)", "what_changes": "the crystal", "here": "Si, at the two atoms of one dimer (bare Si and bare Si)"}], "method": {"slab": "The slab has 7 atomic layers, and was built, before its strain, at the bulk's r²SCAN+rVV10 lattice constants. Its lowest two layers are held, as is the underside's ending of H. The top's reconstruction and cover were chosen, and weren't tested against others. For this record DFT relaxed all but the 64 held atoms of the slab's 144 (Si₁₁₂H₃₂), in a periodic cell of 14.91 by 14.91 Å at 90° (2.22 nm²) that is 27.5 Å high.", "dft": "Plane-wave PAW DFT in our DFT code, with a cutoff of 510 eV (around which the plane waves fade out), the single k-point (0.25, 0.25), Gaussian smearing of 0.02 eV and a dipole correction. Each gas is one molecule in a box, at the same cutoff. Structures were converged on r²SCAN+rVV10's own forces, to 0.03 eV/Å unless a doubt says otherwise, by our optimiser, in which a learned potential only chooses the next point. Each energy is then a single point with a search for lower electronic states, magnetic ones included. The values in HSE06-D3(BJ), rev-vdW-DF2 and RPBE are such single points on r²SCAN+rVV10's structures, and not those methods' own minima or saddles. RPBE has no dispersion term, so can put a state that dispersion binds, as it does a large adsorbed molecule, far too high.", "search": "Paths were searched with the potential PET-MAD (PET-MAD-S 1.6, learned from r²SCAN without spin), with D3(BJ) added. From 2 choices of reacting atoms it relaxed 205 poses with the bonds half made, tried to climb from 24 of them to saddles, and drove the bonds from 20 other starts, and found 12 paths, repeats included. Some of those tries were on this slab with its other bare atoms of group IV capped by H, since the potential can let them catch the fragments. A saddle from there was only a first guess on the bare slab. One of the lowest paths was then tried in DFT. Each saddle has a negative curvature in DFT, and was followed down on both sides. A lower path, or another reaction altogether, may exist. Any barrier between the gas and the path's start wasn't searched for in DFT.", "zero_point_terms": "They are harmonic, from the vibrations of 11 atoms at and around the reacting bonds, with all the others held. Each is for r²SCAN+rVV10's own states, and needn't suit a method whose value is between others.", "warnings": "The optimiser's points go through the program's interface for dynamics, which can warn of a trajectory's energy whenever the search jumps to an unrelated structure. A real change of electronic state at a given structure shows against its single point, and is then listed as a doubt."}, "known_errors": ["This sort of step missed our check against measurements. Against 3 measured activation energies of hydrides' and HCl's sticking on Si(001) and Ge(001), with zero-point terms added and the lowest of our mechanisms for each, r²SCAN+rVV10 was off by 0.33 eV on average (98% of their mean size), and too low in each. On the same structures the error was 0.26 eV (77%) in HSE06-D3(BJ), 0.21 eV (62%) in rev-vdW-DF2, 0.19 eV (57%) in RPBE. An apparent activation energy of sticking is only a rough measure of the saddle's energy from the gas.", "In 94 random steps of this kind, a second search with two to four times the tries found a path more than 0.1 eV lower, or one with no barrier, in 6, where barriers averaged 1.0 eV. Six slower ones hadn't ended, and neither search can find a mechanism that wasn't among its routes.", "On our structures, mostly of non-metals, VASP's single points repeated 133 of r²SCAN+rVV10's barriers to 0.008 eV on average (1% of their mean size), and 159 reaction energies to 0.012 eV (1%). A finer k-mesh moved such values by under 0.01 eV on average (under 1%), and by 0.17 eV at most.", "Energies are electronic ones, extrapolated to no smearing, with no zero-point, thermal or entropy terms and no spin–orbit coupling. They hold for this slab and coverage, and the slab's size wasn't varied for this case."], "doubts": ["Some of these results are doubtful; see the notes after them."], "reacting_bonds": {"site_and_mechanism": "SiHCl₂ goes to a surface Si atom and H to the other", "bonds_to_form": ["Si145–Si11", "H148–Si12"], "bonds_to_break": ["Si145–H148"]}, "outcome": "One saddle was found on the path.", "values": [{"quantity": "barrier", "definition": "The energy of the saddle less that of the adsorbed complex. The path itself starts 0.05 eV above the latter, and no barrier between those two was calculated.", "eV": {"r²SCAN+rVV10": 0.25, "HSE06-D3(BJ)": 0.3, "rev-vdW-DF2": 0.35, "RPBE": 0.25}, "agreement": "The slab's 3 methods with dispersion span 0.10 eV, or 40% of r²SCAN+rVV10's value.", "zero_point_term_to_add_eV": {"r²SCAN+rVV10": -0.02}}, {"quantity": "saddle's energy from the gas", "definition": "The energy of the saddle less that of the reactants apart. It's negative where the saddle lies below the gas's level.", "eV": {"r²SCAN+rVV10": -0.21, "HSE06-D3(BJ)": -0.35, "rev-vdW-DF2": -0.12, "RPBE": 0.44}, "agreement": "The slab's 3 methods with dispersion agree on the sign, and span 0.23 eV, or 110% of r²SCAN+rVV10's value. RPBE, without dispersion, has the opposite sign to r²SCAN+rVV10.", "zero_point_term_to_add_eV": {"r²SCAN+rVV10": -0.01}}, {"quantity": "reverse barrier", "definition": "The energy of the saddle less that of the path's end.", "eV": {"r²SCAN+rVV10": 2.12, "HSE06-D3(BJ)": 2.13, "rev-vdW-DF2": 2.01, "RPBE": 2.0}, "agreement": "The slab's 3 methods with dispersion span 0.12 eV, or 6% of r²SCAN+rVV10's value.", "zero_point_term_to_add_eV": {"r²SCAN+rVV10": -0.03}}, {"quantity": "largest rise", "definition": "Each method's own largest rise from one state to a later one, between the reactants and the products, among the states that it calculated. In r²SCAN+rVV10 it's from the adsorbed complex to the saddle.", "eV": {"r²SCAN+rVV10": 0.25, "HSE06-D3(BJ)": 0.3, "rev-vdW-DF2": 0.35, "RPBE": 0.44}, "agreement": "The slab's 3 methods with dispersion span 0.10 eV, or 40% of r²SCAN+rVV10's value.", "zero_point_term_to_add_eV": {"r²SCAN+rVV10": -0.02}}, {"quantity": "adsorption energy", "definition": "The energy of the adsorbed complex less that of the reactants apart. It's negative where the gas binds, before it reacts. Only places near the reacting sites were searched.", "eV": {"r²SCAN+rVV10": -0.46, "HSE06-D3(BJ)": -0.65, "rev-vdW-DF2": -0.46, "RPBE": 0.18}, "agreement": "The slab's 3 methods with dispersion agree on the sign, and span 0.19 eV, or 41% of r²SCAN+rVV10's value. RPBE, without dispersion, has the opposite sign to r²SCAN+rVV10.", "zero_point_term_to_add_eV": {"r²SCAN+rVV10": 0.01}}, {"quantity": "reaction energy", "definition": "The energy of the path's end less that of the reactants apart. It's negative where the step releases energy. The product is the minimum in which this path ends, and may not be the lowest.", "eV": {"r²SCAN+rVV10": -2.33, "HSE06-D3(BJ)": -2.48, "rev-vdW-DF2": -2.13, "RPBE": -1.56}, "agreement": "The slab's 3 methods with dispersion agree on the sign, and span 0.35 eV, or 15% of r²SCAN+rVV10's value. RPBE, without dispersion, has the same sign as r²SCAN+rVV10.", "zero_point_term_to_add_eV": {"r²SCAN+rVV10": 0.02}}, {"quantity": "reaction energy to the lowest product found", "definition": "The same equation's energy, to the lowest product of a separate search over sites and conformers, which a learned potential proposed and DFT relaxed. No path to that product was calculated. This case's series take this value. Its route or site, before it relaxed: SiHCl₂ goes to a surface Si atom and H to the other. In it Si11 is bonded to Si23, Si145, Si27 and Si12; Si12 is bonded to H148, Si24, Si28 and Si11; Si145 is bonded to H149, Cl147, Cl146 and Si11; H148 is bonded to Si12. It's the lower of the two in r²SCAN+rVV10, but in RPBE the product of the plain reaction energy lies lower.", "eV": {"r²SCAN+rVV10": -2.42, "HSE06-D3(BJ)": -2.59, "rev-vdW-DF2": -2.22, "RPBE": -1.49}, "agreement": "The slab's 3 methods with dispersion agree on the sign, and span 0.37 eV, or 15% of r²SCAN+rVV10's value. RPBE, without dispersion, has the same sign as r²SCAN+rVV10."}], "rate_constants": {"about": "log₁₀ of rates in s⁻¹ over one saddle at one site, by harmonic transition-state theory. Each takes its method's energies, and r²SCAN+rVV10's quantum vibrations of the atoms that the zero-point terms cover, with those under 50 cm⁻¹ raised to that. The spread is that of the methods with dispersion. It isn't the whole error, since tunnelling, other paths, anharmonic motion and the other atoms' entropy are left out. None is given where a barrier is too low for the theory, or from a molecule that the method binds by under 3kT. They haven't been checked against measurements, and aren't rates of growth or etching.", "tables": [{"of": "From the gas over the saddle. It's for a free site and an ideal gas at 1 Torr, and holds while adsorbed molecules mostly desorb again. None is given where they would mostly fill the site.", "rates": [{"celsius": 400, "log10_per_second": {"r²SCAN+rVV10": 2.3, "HSE06-D3(BJ)": 3.3, "rev-vdW-DF2": 1.6, "RPBE": -2.6}, "spread_in_decades": 1.7}, {"celsius": 600, "log10_per_second": {"r²SCAN+rVV10": 2.1, "HSE06-D3(BJ)": 2.9, "rev-vdW-DF2": 1.6, "RPBE": -1.6}, "spread_in_decades": 1.3}, {"celsius": 800, "log10_per_second": {"r²SCAN+rVV10": 2.0, "HSE06-D3(BJ)": 2.7, "rev-vdW-DF2": 1.6, "RPBE": -1.0}, "spread_in_decades": 1.1}, {"celsius": 1000, "log10_per_second": {"r²SCAN+rVV10": 2.0, "HSE06-D3(BJ)": 2.5, "rev-vdW-DF2": 1.6, "RPBE": -0.6}, "spread_in_decades": 0.9}]}, {"of": "From the adsorbed complex over the saddle. The molecule can desorb instead, so this doesn't rank gases by how readily they react.", "rates": [{"celsius": 400, "log10_per_second": {"r²SCAN+rVV10": 10.0, "HSE06-D3(BJ)": 9.6, "rev-vdW-DF2": 9.3, "RPBE": null}, "spread_in_decades": 0.7}, {"celsius": 600, "log10_per_second": {"r²SCAN+rVV10": 10.4, "HSE06-D3(BJ)": 10.1, "rev-vdW-DF2": 9.9, "RPBE": null}, "spread_in_decades": 0.5}, {"celsius": 800, "log10_per_second": {"r²SCAN+rVV10": 10.7, "HSE06-D3(BJ)": 10.4, "rev-vdW-DF2": 10.2, "RPBE": null}, "spread_in_decades": 0.5}, {"celsius": 1000, "log10_per_second": {"r²SCAN+rVV10": 10.8, "HSE06-D3(BJ)": 10.6, "rev-vdW-DF2": 10.5, "RPBE": null}, "spread_in_decades": 0.3}]}, {"of": "Backwards from the path's end over the saddle.", "rates": [{"celsius": 400, "log10_per_second": {"r²SCAN+rVV10": -2.9, "HSE06-D3(BJ)": -2.9, "rev-vdW-DF2": -2.1, "RPBE": -1.9}, "spread_in_decades": 0.8}, {"celsius": 600, "log10_per_second": {"r²SCAN+rVV10": 0.7, "HSE06-D3(BJ)": 0.7, "rev-vdW-DF2": 1.4, "RPBE": 1.5}, "spread_in_decades": 0.7}, {"celsius": 800, "log10_per_second": {"r²SCAN+rVV10": 3.0, "HSE06-D3(BJ)": 3.0, "rev-vdW-DF2": 3.5, "RPBE": 3.6}, "spread_in_decades": 0.5}, {"celsius": 1000, "log10_per_second": {"r²SCAN+rVV10": 4.5, "HSE06-D3(BJ)": 4.5, "rev-vdW-DF2": 5.0, "RPBE": 5.1}, "spread_in_decades": 0.5}]}]}, "notes": ["HSE06-D3(BJ)'s values are less sure, since the program warned of the surface before the step, the saddle, the path's end and the adsorbed complex (dispersion reference change)."], "states": {"about": "All of these are r²SCAN+rVV10's, unless a key names another method. An atom's number is its place in the cell, and a bonded neighbour is any atom within about 1.3 times the sum of the covalent radii, which at a saddle can be a mere contact. Energies count from the surface before the step, with any arriving gas far away. An imaginary wavenumber is from DFT's curvature along a direction that the optimiser's model gave, so its size is a lower limit. Stiff vibrations are the harmonic ones above 1300 cm⁻¹, of the atoms around the reacting bonds alone. Bader's charges are left out where their basins were doubtful, and on a slab with covalent bonds between like atoms, where their signs can mislead. Löwdin's are on another scale, and are too positive by the electrons that their orbitals miss, as their mean shows. A slab's gap and edges are those of the whole thin slab at its k-points, surface states and underside included, so they aren't the material's own. Those points omit Γ, so they can overstate even the slab's gap, and serve only to compare states. Where a molecule has no bound empty level, its LUMO is a state of its box. The dipole is the whole cell's, and is positive where its positive end is on top.", "in_order": [{"state": "the surface before the step", "is": "a minimum", "bonded_neighbours_Å": {"Si11": "Si12 2.34, Si23 2.37, Si27 2.37", "Si12": "Si24 2.30, Si28 2.30, Si11 2.34"}, "loewdin_charges_e": {"Si11": -0.12, "Si12": 0.26, "mean of all atoms": 0.04}, "gap_eV": {"r²SCAN+rVV10": 0.88, "HSE06-D3(BJ)": 1.29}, "band_edges_from_the_vacuum_eV": {"r²SCAN+rVV10": {"highest_filled": -5.46, "lowest_empty": -4.58}, "HSE06-D3(BJ)": {"highest_filled": -5.64, "lowest_empty": -4.36}}, "dipole_e_Å": -0.28}, {"state": "the arriving gas", "is": "a molecule of SiH₂Cl₂", "lengths_Å": {"Si145–H148": 1.47}, "stiff_vibrations_per_cm": [2268, 2280], "bonded_neighbours_Å": {"Si145": "H148 1.47, H149 1.47, Cl146 2.04, Cl147 2.04", "H148": "Si145 1.47"}, "loewdin_charges_e": {"Si145": 0.97, "H148": -0.08, "mean of all atoms": 0.07}, "homo_lumo_gap_eV": {"r²SCAN+rVV10": 7.38, "HSE06-D3(BJ)": 8.03}}, {"state": "the adsorbed complex", "is": "a minimum off the path, the lowest that was found with the gas whole, which may lie at another site", "energy_eV": -0.46, "lengths_Å": {"Si145–H148": 1.47, "Cl147–Si10": 2.78, "Si145–Si11": 3.77}, "stiff_vibrations_per_cm": [2264, 2297], "bonded_neighbours_Å": {"Si10": "Si26 2.31, Si22 2.31, Si9 2.37", "Si11": "Si12 2.34, Si23 2.37, Si27 2.37", "Si145": "H149 1.47, H148 1.47, Cl146 2.03, Cl147 2.09", "Cl147": "Si145 2.09", "H148": "Si145 1.47"}, "loewdin_charges_e": {"Si10": 0.27, "Si11": -0.17, "Si145": 0.92, "Cl147": -0.16, "H148": -0.09, "mean of all atoms": 0.04}, "gap_eV": {"r²SCAN+rVV10": 0.89, "HSE06-D3(BJ)": 1.29}, "dipole_e_Å": -0.11}, {"state": "the path's start", "is": "a minimum", "energy_eV": -0.41, "lengths_Å": {"Si145–Si11": 3.78, "H148–Si12": 1.86, "Si145–H148": 1.53}}, {"state": "the saddle", "is": "a saddle", "energy_eV": -0.21, "lengths_Å": {"Si145–Si11": 2.79, "H148–Si12": 1.65, "Si145–H148": 1.64}, "angles_deg": {"H148–Si145–Si11": 83, "Si145–H148–Si12": 115}, "imaginary_wavenumber_per_cm": 77, "stiff_vibrations_per_cm": [1607, 2253], "bonded_neighbours_Å": {"Si11": "Si27 2.34, Si23 2.35, Si12 2.38, Si145 2.79", "Si12": "H148 1.65, Si24 2.32, Si28 2.32, Si11 2.38, Si145 2.77", "Si145": "H149 1.47, H148 1.64, Cl147 2.04, Cl146 2.08, Si12 2.77, Si11 2.79", "H148": "Si145 1.64, Si12 1.65"}, "loewdin_charges_e": {"Si11": -0.16, "Si12": 0.24, "Si145": 0.94, "H148": -0.05, "mean of all atoms": 0.04}, "gap_eV": {"r²SCAN+rVV10": 0.93, "HSE06-D3(BJ)": 1.33}, "dipole_e_Å": -0.32}, {"state": "the path's end", "is": "a minimum", "energy_eV": -2.33, "lengths_Å": {"Si145–Si11": 2.32, "H148–Si12": 1.49, "Si145–H148": 4.03}, "stiff_vibrations_per_cm": [2169, 2201], "bonded_neighbours_Å": {"Si11": "Si145 2.32, Si23 2.33, Si27 2.33, Si12 2.39", "Si12": "H148 1.49, Si24 2.33, Si28 2.33, Si11 2.39", "Si145": "H149 1.48, Cl147 2.05, Cl146 2.05, Si11 2.32", "H148": "Si12 1.49"}, "loewdin_charges_e": {"Si11": 0.0, "Si12": 0.17, "Si145": 0.81, "H148": -0.03, "mean of all atoms": 0.04}, "gap_eV": {"r²SCAN+rVV10": 0.92, "HSE06-D3(BJ)": 1.33}, "dipole_e_Å": -0.37}]}, "structures": {"about": "Positions in Å of the reacting groups and the atoms that hold them, with the vacuum along +z. The slab is periodic in its plane, so two bonded atoms may be printed a cell apart. The minima and saddles are r²SCAN+rVV10's.", "the path's start": "Si11 8.00 7.45 15.53; Si12 10.27 7.46 14.82; Si23 7.55 5.71 13.98; Si24 11.08 5.48 13.93; Si27 7.55 9.19 13.99; Si28 11.09 9.44 13.97; Si145 10.95 6.98 17.87; Cl146 12.70 6.23 18.54; Cl147 10.45 8.69 18.81; H148 11.23 7.38 16.41; H149 9.87 5.99 17.94", "the saddle": "Si11 8.02 7.45 15.39; Si12 10.34 7.46 14.87; Si23 7.55 5.66 13.95; Si24 11.09 5.46 13.94; Si27 7.55 9.25 13.96; Si28 11.08 9.47 13.96; Si145 9.75 7.22 17.56; Cl146 11.36 6.86 18.83; Cl147 9.00 8.97 18.27; H148 10.91 7.44 16.41; H149 9.02 5.95 17.68", "the path's end": "Si11 8.20 7.45 15.16; Si12 10.59 7.46 15.18; Si23 7.55 5.61 13.89; Si24 11.09 5.52 13.98; Si27 7.55 9.30 13.90; Si28 11.08 9.39 13.98; Si145 7.11 7.42 17.21; Cl146 7.65 5.72 18.22; Cl147 7.65 9.08 18.29; H148 11.09 7.46 16.58; H149 5.63 7.42 17.10"}, "notes_on_the_results": {"doubts": ["The program warned of the lowest product in HSE06-D3(BJ) (dispersion reference change)."]}, "run_times": ["relaxations with the learned potential PET-MAD and D3(BJ) (144 atoms): 42 s on 8 vCPUs (AMD EPYC).", "r²SCAN+rVV10 relaxation in our DFT code, with the learned potential PET-MAD choosing the steps, 8 runs (144 to 149 atoms): 58 to 119 s each on 16 vCPUs (AMD EPYC, Intel Xeon).", "r²SCAN+rVV10 single point in our DFT code, with a search for lower electronic states, 11 runs (144 to 149 atoms): 122 to 300 s each on 16 vCPUs (AMD EPYC, AMD EPYC 9755, Intel Xeon).", "search for the step's paths with the learned potential PET-MAD and D3(BJ), 2 runs (149 to 163 atoms): 3,707 to 4,606 s each on 16 vCPUs (AMD EPYC).", "r²SCAN+rVV10 relaxation of a molecule in our DFT code, with the learned potential PET-MAD choosing the steps (5 atoms): 17 s on 8 vCPUs (AMD EPYC).", "r²SCAN+rVV10 single point of a molecule in our DFT code, with a search for lower electronic states (5 atoms): 21 s on 8 vCPUs (AMD EPYC).", "r²SCAN+rVV10 search for saddles and their ends in our DFT code, with the learned potential PET-MAD choosing the steps (149 atoms): 950 s on 16 vCPUs (Intel Xeon).", "search for the lowest product with the learned potential PET-MAD and D3(BJ) (149 atoms): 231 s on 16 vCPUs (Intel Xeon).", "rev-vdW-DF2 single point in our DFT code, with a search for lower electronic states, 2 runs (144 to 149 atoms): 62 to 66 s each on 16 vCPUs (AMD EPYC).", "RPBE single point in our DFT code, with a search for lower electronic states, 2 runs (144 to 149 atoms): 51 to 107 s each on 16 vCPUs (AMD EPYC, AMD EPYC 9755).", "HSE06-D3(BJ) single point in our DFT code, with a search for lower electronic states (149 atoms): 25 s on one H100.", "rev-vdW-DF2 single point of a molecule in our DFT code, with a search for lower electronic states (5 atoms): 11 s on 8 vCPUs (AMD EPYC).", "RPBE single point of a molecule in our DFT code, with a search for lower electronic states (5 atoms): 7 s on 8 vCPUs (AMD EPYC).", "HSE06-D3(BJ) single point of a molecule in our DFT code, with a search for lower electronic states (5 atoms): 16 s on 8 vCPUs (AMD EPYC).", "HSE06-D3(BJ) single point in our DFT code, with a search for lower electronic states (144 atoms): 19 s on one H200.", "rev-vdW-DF2 single points on 3 structures in our DFT code, with a search for lower electronic states (149 atoms): 231 s on 16 vCPUs (AMD EPYC).", "RPBE single points on 3 structures in our DFT code, with a search for lower electronic states (149 atoms): 252 s on 16 vCPUs (AMD EPYC).", "HSE06-D3(BJ) single points on 3 structures in our DFT code, with a search for lower electronic states (149 atoms): 69 s on one H200.", "r²SCAN+rVV10 force constants by finite differences in our DFT code, 4 runs (144 to 149 atoms): 395 to 996 s each on 16 vCPUs (AMD EPYC).", "r²SCAN+rVV10 force constants by finite differences in our DFT code (5 atoms): 58 s on 8 vCPUs (AMD EPYC)."]}